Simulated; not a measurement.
{"series": "infrared bands: recombinative desorption, as the site changes (reaction: H* + Cl* → HCl(g); crystal: Si; face: (001)-2×1; cover of the other sites: none; site's atoms: Si and Ge)", "what_changes": "the site", "about": "These values are gathered from the members' own records, and the series may have further members that aren't given here. A pair of members is compared in the methods that have both. The methods disagree on it if two put it in opposite orders, each by more than any stated margin, and it's otherwise too close to tell if one is within that margin. Signs are counted likewise. A percentage is null where the mean size is within the margin. Agreement between methods doesn't show that they're right.", "quantities": [{"quantity": "the harmonic wavenumber of the mean A–H stretch of AH, before the step, in cm⁻¹", "methods_and_checks": ["Plane-wave PAW DFT on slabs in VASP 6.6.1, with each method's force constants at its own minimum, for the atoms around the named group alone. In the quantity's name, M stands for an added group's central atom, A for one of the face's own atoms other than C, N, O or a chalcogen, and Hal for a halogen. A mean is over r²SCAN+rVV10's modes of that motion, by our code's assignment, whatever their phase or intensity, so neither it nor a highest mode need be where a member's band peaks. The other methods' modes are matched to those. Anharmonicity, which these values lack, lowers a stretch of H by about 4%, or more if it's hydrogen-bonded. Against 31 measured bands of groups on semiconductors, r²SCAN+rVV10's wavenumbers (with anharmonicity for stretches of H, and otherwise harmonic) are a median 0.6% off, or 12 cm⁻¹, with 12 too high. 30 are within 6%, and the worst is 7% off. Of 23 differences of 20 cm⁻¹ or more between like bands, 23 have the right sign, and their median error is 30%. That passed our marks, which were a median of 2.5%, nine in ten within 6%, four signs in five, and differences to 50%."], "members": [{"member": "at neighbouring atoms of two dimers in one row (Si–H and Ge–Cl)", "note": "Here it's the mean Si–H stretch of SiH on three Si. Its own record lists a doubt.", "r²SCAN+rVV10": 2177.0, "rev-vdW-DF2": 2097.0, "PBEsol": 2107.0}, {"member": "at the two atoms of one dimer (Si–H and Ge–Cl)", "note": "Here it's the mean Si–H stretch of SiH on Ge and two Si.", "r²SCAN+rVV10": 2182.0, "rev-vdW-DF2": 2102.0, "PBEsol": 2113.0}], "agreement": {"margin": 10.0, "all methods": {"on_each_member's_sign": {"agree": 2, "disagree": 0}, "on_each_pair's_order": {"agree": 0, "disagree": 0, "too_close_to_tell": 1}}, "rev-vdW-DF2 against r²SCAN+rVV10": {"on_each_member's_sign": {"agree": 2, "disagree": 0}, "on_each_pair's_order": {"agree": 0, "disagree": 0, "too_close_to_tell": 1}, "mean_difference": -80.0, "mean_absolute_difference_as_percent_of_the_mean_size": 3.7, "mean_absolute_difference_in_changes_between_members_as_percent_of_their_mean_size": null}, "PBEsol against r²SCAN+rVV10": {"on_each_member's_sign": {"agree": 2, "disagree": 0}, "on_each_pair's_order": {"agree": 0, "disagree": 0, "too_close_to_tell": 1}, "mean_difference": -69.5, "mean_absolute_difference_as_percent_of_the_mean_size": 3.2, "mean_absolute_difference_in_changes_between_members_as_percent_of_their_mean_size": null}}}, {"quantity": "the harmonic wavenumber of the highest heavy-atom stretch of Hal on A, before the step, in cm⁻¹", "methods_and_checks": ["Plane-wave PAW DFT on slabs in VASP 6.6.1, with each method's force constants at its own minimum, for the atoms around the named group alone. In the quantity's name, M stands for an added group's central atom, A for one of the face's own atoms other than C, N, O or a chalcogen, and Hal for a halogen. A mean is over r²SCAN+rVV10's modes of that motion, by our code's assignment, whatever their phase or intensity, so neither it nor a highest mode need be where a member's band peaks. The other methods' modes are matched to those. Anharmonicity, which these values lack, lowers a stretch of H by about 4%, or more if it's hydrogen-bonded. Against 31 measured bands of groups on semiconductors, r²SCAN+rVV10's wavenumbers (with anharmonicity for stretches of H, and otherwise harmonic) are a median 0.6% off, or 12 cm⁻¹, with 12 too high. 30 are within 6%, and the worst is 7% off. Of 23 differences of 20 cm⁻¹ or more between like bands, 23 have the right sign, and their median error is 30%. That passed our marks, which were a median of 2.5%, nine in ten within 6%, four signs in five, and differences to 50%."], "members": [{"member": "at neighbouring atoms of two dimers in one row (Si–H and Ge–Cl)", "note": "Here it's the highest heavy-atom stretch of Cl on Ge. Its own record lists a doubt.", "r²SCAN+rVV10": 372.0, "rev-vdW-DF2": 351.0, "PBEsol": 365.0}, {"member": "at the two atoms of one dimer (Si–H and Ge–Cl)", "note": "Here it's the highest heavy-atom stretch of Cl on Ge.", "r²SCAN+rVV10": 382.0, "rev-vdW-DF2": 362.0, "PBEsol": 373.0}], "agreement": {"margin": 10.0, "all methods": {"on_each_member's_sign": {"agree": 2, "disagree": 0}, "on_each_pair's_order": {"agree": 0, "disagree": 0, "too_close_to_tell": 1}}, "rev-vdW-DF2 against r²SCAN+rVV10": {"on_each_member's_sign": {"agree": 2, "disagree": 0}, "on_each_pair's_order": {"agree": 0, "disagree": 0, "too_close_to_tell": 1}, "mean_difference": -20.5, "mean_absolute_difference_as_percent_of_the_mean_size": 5.4, "mean_absolute_difference_in_changes_between_members_as_percent_of_their_mean_size": null}, "PBEsol against r²SCAN+rVV10": {"on_each_member's_sign": {"agree": 2, "disagree": 0}, "on_each_pair's_order": {"agree": 0, "disagree": 0, "too_close_to_tell": 1}, "mean_difference": -8.0, "mean_absolute_difference_as_percent_of_the_mean_size": 2.1, "mean_absolute_difference_in_changes_between_members_as_percent_of_their_mean_size": null}}}]}